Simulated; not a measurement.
{"formula": "SrSe", "space_group": "Fm-3m", "property": "relaxed structure and ground state", "method": {"name": "BEEF-vdW", "program": "VASP 6.6.1", "in_general": "The crystal is relaxed with density functional theory in VASP, a plane-wave PAW code, using BEEF-vdW, a nonlocal van der Waals functional that was trained on molecules, solids and surfaces, with spin. DFT starts from a learned potential's guess (PET-MAD or PET-OMat) where that lies near the starting structure, and from the starting structure too where the guess goes far. A few collinear magnetic orders are tried wherever a moment survives, and the relaxation keeps the starting symmetry unless such an order lowers it. All this is at 0 K, for perfectly ordered crystals, without zero-point energy, spin–orbit coupling or a Hubbard U. VASP gives the energies, forces and stresses, and our own optimiser moves the atoms and the cell, with the stress corrected for the finite cutoff."}, "values": {"volume_Å3_per_atom": 31.89, "density_g_per_cm3": 4.34, "formation_energy_eV_per_atom": -2.138, "band_gap_eV": 2.46, "least_direct_gap_eV": 3.0, "magnetic_order": "none"}, "structure": {"cell": {"a": 6.343}, "sites": [["Sr", "4a", 0, 0, 0], ["Se", "4b", 0.5, 0.5, 0.5]], "relaxed_in": "BEEF-vdW", "starting_structure": "a measured one from the Crystallography Open Database", "before_relaxation": {"space_group": "Fm-3m", "cell": {"a": 6.23}, "sites": [["Sr", "4a", 0, 0, 0], ["Se", "4b", 0.5, 0.5, 0.5]]}}, "measured": ["Measured at an unlisted temperature: a = 6.230 Å (Wyckoff, Crystal Structures, volume 1, 1963; COD 9008729). The relaxed volume is 5.5% larger."], "notes_on_the_results": {"notes": ["Relaxed SrSe: space group Fm-3m, 2 atoms in the primitive cell, 31.89 Å³ per atom, 4.34 g/cm³", "Neighbours: Sr has 6 Se at 3.17 Å [SrSe₆ octahedron]. Se has 6 Sr at 3.17 Å.", "Formation energy: −2.138 eV per atom, from fcc Sr (space group Fm-3m) and trigonal Se (space group P3_121).", "Magnetism: no moments survive from a start with parallel spins.", "Band gap (BEEF-vdW): 2.46 eV, indirect, from Γ to X. The least direct gap is 3.00 eV, at X."]}, "run_times": {"this_calculation": ["VASP, BEEF-vdW single point, 2 runs (2 atoms): 16 s (4×4×4 k-mesh, spin-polarised, light settings) and 21 s (7×7×7 k-mesh) on 16 vCPUs (AMD EPYC).", "The learned potential PET-OMat, finite-difference Hessian to precondition DFT's relaxation (2 atoms): 9 s on 4 vCPUs (AMD EPYC).", "VASP, BEEF-vdW relaxation (2 atoms, 4×4×4 k-mesh, 3 steps): 47 s on 16 vCPUs (AMD EPYC).", "VASP, BEEF-vdW single point with band energies (2 atoms, 5×5×5 k-mesh, bands at 66 k-points): 27 s on 16 vCPUs (AMD EPYC).", "Together these used 30 vCPU-minutes."]}}